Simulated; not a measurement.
{"formula": "SrMgBe2H8", "space_group": "P-3", "property": "orbital make-up of the electronic states", "method": {"name": "r²SCAN, with Löwdin's projections of the states", "program": "our DFT code", "known_error": "In our tests on 61 crystals, our DFT code and VASP agreed within 0.05 eV on a centre and 1 point on a share nine times in ten, but another choice of orbitals often changes a share by 10 to 60% of itself, and typically moves a centre by 0.1 eV, or by 0.3 for an early metal's d and 0.7 for a metal's p."}, "notes": ["Our DFT code projects the states on free atoms' orbitals, made orthogonal by Löwdin's method, and our own script averages over energy, so counts and shares are approximate.", "A shell's centre is the mean energy of the middle 80% of its filled states, over all its element's atoms, and its marks are the means around their 10% and 90% points. Its count includes its share of the bonds, so a formally empty shell has one too.", "Energies are from the valence-band top, and states are counted down to −12 eV. A shell may have gaps between its marks, so its centre is a mean and needn't be a level. Weight in a distant band can pull a mark far out, and the centre too.", "The shares of the highest filled and the lowest empty state are means over any states that are degenerate with them. Those within 0.3 eV can differ, since a flatter band nearby can outweigh that state.", "The empty d shell of Sr is projected on for the shares, and not for the counts.", "The d shell of Sr is wide enough to take in part of the neighbours' states, so its weight in the filled states can be too high.", "The remaining notes are on the crystal's structure and ground state.", "The gap in r²SCAN is typically 20 to 30% too narrow, by our tests."], "caution": "Some of these results are doubtful; see the notes after them.", "values": {"filled_shells": {"H 1s": {"electrons_per_atom": 1.3, "centre_eV": -1.99, "lower_mark_eV": -4.6, "upper_mark_eV": -0.5}}, "shares_within_0.3_eV_of_the_valence_band_top_percent": {"H 1s": 68, "Sr 4d": 4, "the rest": 28}, "shares_within_0.3_eV_of_the_conduction_band_bottom_percent": {"Sr 4d": 49, "H 1s": 3, "the rest": 47}, "shares_of_the_highest_filled_state_percent": {"H 1s": 72, "Sr 4d": 3, "the rest": 25}, "shares_of_the_lowest_empty_state_percent": {"Sr 4d": 47, "H 1s": 3, "the rest": 50}}, "structure": {"cell": {"a": 4.501, "c": 6.915}, "sites": [["Sr", "1a", 0, 0, 0], ["Mg", "1b", 0, 0, 0.5], ["Be", "2d", "1/3", "2/3", 0.2625], ["H", "2d", "1/3", "2/3", 0.0542], ["H", "6g", 0.0558, 0.3421, 0.3166]], "relaxed_in": "r²SCAN", "starting_structure": "a calculated one from the Alexandria database"}, "ground_state": {"method": "r²SCAN", "program": "our DFT code", "energy_above_hull_meV_per_atom": 2, "magnetic_order": "none"}, "notes_on_the_results": {"notes": ["The rest of the states lies in shells that aren't named, such as most elements' outer s, or in no orbital, as between the atoms. At the conduction-band bottom it is so large that the named shells are a poor description. Most metals' empty p shells aren't projected on, so their neighbours' counts and shares take in part of that weight."]}, "run_times": {"this_property": ["Our DFT code, r²SCAN single point with density of states, 2 runs (12 atoms, 196 k-points, 1,568-point k-mesh for the density of states): 6 to 10 s each on 16 vCPUs.", "Of these, the runs added for the analysis of the shells (methods run: r²SCAN) used 96 vCPU-seconds.", "Of these, the runs added for the analysis of the band edges (methods run: r²SCAN) used 2.7 vCPU-minutes.", "A calculation may also rest on runs that weren't added for it."]}}